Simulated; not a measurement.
{"material": "amorphous Ga₀.₉Ge₀.₁O₁.₅₅ on Si", "family": "amorphous insulators on silicon, germanium and other cubic channels", "design": {"channel": "Si", "host": "Ga", "guest": "Ge", "share": 0.1, "nitrogen": 0}, "what": "one periodic stack of amorphous Ga₀.₉Ge₀.₁O₁.₅₅ and Si(001), with two interfaces", "formula": "Ga48Ge5O98Si88", "method": "A stack is periodic, with two abrupt interfaces on Si(001), and has no native oxide, interlayer, hydrogen or fixed charge. The insulator has just enough extra anions to take the electrons of the faces' cut bonds. The insulator was melted and quenched between the faces by the learned potential PET-MAD, with every mass set to 25 u, under restraints that keep the channel whole, its back bonds free of anions, the anions apart and the film unpolarised. Then r²SCAN relaxed it for up to about eight steps at one k-point, with the channel's inner planes held, and lined up the two sides by the potentials at their atoms. The insulator's edges are medians over 6 cells of the glass alone, which PET-MAD quenched and r²SCAN relaxed. They are from PBE0 with 1/ε∞ of exact exchange, in one snapshot of PET-MAD's zero-point and 300 K vibrations. The channel's edges are HSE06's at r²SCAN's lattice, with the valence edge raised as spin–orbit coupling raises r²SCAN's. The code is our DFT code, but for the channel's lattice and spin–orbit shift and the glass's ε∞, which are VASP's.", "check_against_measurements": {"summary": "This method failed its check, against internal photoemission from one group on 12 channels and photoemission from seven groups on silicon. Between channels, a change in the insulator's conduction edge over the channel's valence edge was 0.68 eV off (root mean square), where 0.5 was allowed and predicting no change gives 0.70. A change of insulator was 0.69 eV off for electrons, against 0.64, and 0.87 for holes, against 0.92. Without silica, both were about twice as far off as predicting no change. Against internal photoemission, the conduction edges of insulators other than silica lay 0.5 eV too low on silicon, on average, and 0.5 eV too high on germanium. Barriers for holes were 0.7 eV too high on average, and Al₂O₃'s and HfO₂'s on silicon 0.9 to 2.3 eV too high. Nine of the alloy channels weren't compared, SiGe among them. The channel's gap, which the barrier for electrons subtracts, is unchecked, as are the density, the permittivity and the bonds.", "properties": {}}, "caveats": ["The potential feels no long-range field, and it sets where the ions near the interface end up, and so the interface's dipole. Melting eight pairs again in r²SCAN moved their mean barriers by up to 0.7 eV, and the standard errors leave that out.", "A stack has a gap if r²SCAN gives it over 0.3 eV at its one k-point. The others are averaged in, and the mean is unsound if they are the majority.", "By our own rule, a cell is partly crystallised if its cations' strongest Bragg peak is over half a perfect crystal's. Glassy ones have 0.15 to 0.4 of it, and some lie between.", "The hybrid's gaps of these glasses can miss those of real films by about 2 eV either way. Silica's is 9.9 eV against a measured 8.9 (Afanas'ev and Stesmans, 2000)."], "this_stack": {"electron_barrier_ev": null, "hole_barrier_ev": null, "r2scan_gap_at_one_k_point_ev": 0.107}, "mean_of_all_stacks": {"electron_barrier_ev": null, "hole_barrier_ev": null, "percent_with_a_gap": 0.0}, "partly_crystallised": false, "strongest_bragg_peak_of_the_cations": 0.35, "mean_atom_of_the_channel_faces": {"bonds_to_insulator_anions": 2.0, "bonds_to_insulator_cations": 0.0, "bonds_along_the_face": 0.0, "share_with_under_four_bonds": 0.0}, "largest_force_left_ev_angstrom": 0.103, "quench_ps": 14.7, "structure_from_learned_potential": {"lattice_angstrom": [[10.88, 0.0, 0.0], [0.0, 10.88, 0.0], [0.0, 0.0, 32.918]], "sites_fractional": [["Si", 0.007, 0.0184, 0.4102], ["Si", 0.2245, 0.2152, 0.4183], ["Si", 0.0265, 0.5114, 0.4124], ["Si", 0.2254, 0.7327, 0.4122], ["Si", 0.5199, 0.9996, 0.4139], ["Si", 0.7181, 0.2186, 0.4119], ["Si", 0.503, 0.5193, 0.4116], ["Si", 0.7367, 0.6979, 0.4187], ["Si", 0.133, 0.3662, 0.3733], ["Si", 0.3727, 0.1139, 0.3751], ["Si", 0.1178, 0.8739, 0.3714], ["Si", 0.3731, 0.6332, 0.37], ["Si", 0.6136, 0.3699, 0.3732], ["Si", 0.8681, 0.1263, 0.3696], ["Si", 0.6373, 0.8612, 0.3753], ["Si", 0.8746, 0.6094, 0.3718], ["Si", 0.9998, 0.2518, 0.3308], ["Si", 0.2482, 0.9967, 0.3311], ["Si", 0.9936, 0.7455, 0.3311], ["Si", 0.2509, 0.498, 0.331], ["Si", 0.4917, 0.2444, 0.3317], ["Si", 0.7485, 0.9934, 0.3308], ["Si", 0.5036, 0.7542, 0.3307], ["Si", 0.7446, 0.4912, 0.331], ["Si", 0.125, 0.125, 0.2892], ["Si", 0.375, 0.375, 0.2892], ["Si", 0.125, 0.625, 0.2892], ["Si", 0.375, 0.875, 0.2892], ["Si", 0.625, 0.125, 0.2892], ["Si", 0.875, 0.375, 0.2892], ["Si", 0.625, 0.625, 0.2892], ["Si", 0.875, 0.875, 0.2892], ["Si", 0.0, 0.0, 0.2479], ["Si", 0.25, 0.25, 0.2479], ["Si", 0.0, 0.5, 0.2479], ["Si", 0.25, 0.75, 0.2479], ["Si", 0.5, 0.0, 0.2479], ["Si", 0.75, 0.25, 0.2479], ["Si", 0.5, 0.5, 0.2479], ["Si", 0.75, 0.75, 0.2479], ["Si", 0.125, 0.375, 0.2066], ["Si", 0.375, 0.125, 0.2066], ["Si", 0.125, 0.875, 0.2066], ["Si", 0.375, 0.625, 0.2066], ["Si", 0.625, 0.375, 0.2066], ["Si", 0.875, 0.125, 0.2066], ["Si", 0.625, 0.875, 0.2066], ["Si", 0.875, 0.625, 0.2066], ["Si", 0.0, 0.25, 0.1653], ["Si", 0.25, 0.0, 0.1653], ["Si", 0.0, 0.75, 0.1653], ["Si", 0.25, 0.5, 0.1653], ["Si", 0.5, 0.25, 0.1653], ["Si", 0.75, 0.0, 0.1653], ["Si", 0.5, 0.75, 0.1653], ["Si", 0.75, 0.5, 0.1653], ["Si", 0.125, 0.125, 0.1239], ["Si", 0.375, 0.375, 0.1239], ["Si", 0.125, 0.625, 0.1239], ["Si", 0.375, 0.875, 0.1239], ["Si", 0.625, 0.125, 0.1239], ["Si", 0.875, 0.375, 0.1239], ["Si", 0.625, 0.625, 0.1239], ["Si", 0.875, 0.875, 0.1239], ["Si", 0.0103, 0.9903, 0.0844], ["Si", 0.2507, 0.2534, 0.0811], ["Si", 0.0045, 0.4976, 0.0806], ["Si", 0.2541, 0.7466, 0.0809], ["Si", 0.503, 0.9995, 0.0805], ["Si", 0.7542, 0.2464, 0.0811], ["Si", 0.5077, 0.4942, 0.0813], ["Si", 0.7482, 0.7524, 0.0832], ["Si", 0.1305, 0.3775, 0.0355], ["Si", 0.382, 0.1318, 0.0401], ["Si", 0.131, 0.8718, 0.039], ["Si", 0.3866, 0.6248, 0.0402], ["Si", 0.6361, 0.3722, 0.0371], ["Si", 0.8903, 0.1161, 0.045], ["Si", 0.63, 0.8741, 0.0383], ["Si", 0.8783, 0.6315, 0.0435], ["Si", 0.0255, 0.217, 0.9994], ["Si", 0.2415, 0.0209, 0.0005], ["Si", 0.9839, 0.7624, 0.9981], ["Si", 0.288, 0.4853, 0.9962], ["Si", 0.4892, 0.269, 0.9946], ["Si", 0.7876, 0.9776, 0.002], ["Si", 0.53, 0.7248, 0.9961], ["Si", 0.747, 0.5256, 0.9994], ["O", 0.4842, 0.5053, 0.8145], ["Ga", 0.1794, 0.7707, 0.6771], ["O", 0.3573, 0.3879, 0.5278], ["O", 0.6996, 0.9514, 0.5957], ["O", 0.2764, 0.3441, 0.888], ["O", 0.8303, 0.3262, 0.5369], ["O", 0.7248, 0.1761, 0.6493], ["Ge", 0.4927, 0.419, 0.7687], ["O", 0.6873, 0.7962, 0.7554], ["O", 0.9266, 0.0306, 0.9035], ["Ga", 0.4153, 0.8294, 0.4936], ["Ga", 0.8899, 0.2377, 0.6602], ["Ga", 0.3751, 0.4731, 0.9055], ["O", 0.0879, 0.3203, 0.5278], ["Ga", 0.0569, 0.1094, 0.8769], ["O", 0.3814, 0.4477, 0.7326], ["Ga", 0.098, 0.306, 0.7841], ["Ga", 0.9536, 0.441, 0.7116], ["Ga", 0.3665, 0.6268, 0.6352], ["O", 0.1558, 0.9053, 0.7772], ["O", 0.6429, 0.1117, 0.517], ["O", 0.8196, 0.4898, 0.9586], ["O", 0.8254, 0.3314, 0.7113], ["Ga", 0.1703, 0.6578, 0.9184], ["Ga", 0.4034, 0.8925, 0.6648], ["O", 0.3088, 0.6016, 0.8752], ["O", 0.9223, 0.5604, 0.5349], ["Ge", 0.9276, 0.9516, 0.5027], ["O", 0.6185, 0.1105, 0.4231], ["O", 0.7398, 0.1153, 0.7759], ["O", 0.8833, 0.8698, 0.9839], ["O", 0.2753, 0.5461, 0.9498], ["O", 0.5568, 0.4169, 0.6626], ["Ga", 0.8564, 0.2044, 0.749], ["O", 0.9854, 0.2036, 0.6106], ["O", 0.4215, 0.8887, 0.8806], ["Ga", 0.9964, 0.8752, 0.8032], ["O", 0.306, 0.8512, 0.7096], ["Ge", 0.5824, 0.5457, 0.6902], ["O", 0.1855, 0.5777, 0.5063], ["Ga", 0.7409, 0.9391, 0.7869], ["Ga", 0.6576, 0.9708, 0.5445], ["O", 0.7343, 0.6034, 0.8099], ["Ge", 0.1792, 0.0677, 0.795], ["O", 0.1353, 0.1201, 0.9864], ["O", 0.9887, 0.4563, 0.4554], ["Ga", 0.6393, 0.3118, 0.6291], ["O", 0.47, 0.6554, 0.6801], ["O", 0.1052, 0.4316, 0.7407], ["O", 0.5639, 0.9201, 0.6766], ["Ga", 0.0573, 0.578, 0.7821], ["O", 0.6147, 0.5048, 0.7429], ["O", 0.7253, 0.6525, 0.5518], ["Ga", 0.2415, 0.523, 0.7216], ["Ga", 0.8392, 0.1549, 0.9327], ["O", 0.2853, 0.1382, 0.553], ["Ga", 0.6395, 0.5025, 0.8497], ["Ga", 0.8425, 0.7052, 0.5153], ["O", 0.4943, 0.1899, 0.8599], ["Ga", 0.6045, 0.1825, 0.809], ["O", 0.0382, 0.8437, 0.6808], ["O", 0.8282, 0.4957, 0.8703], ["O", 0.3133, 0.9615, 0.9633], ["O", 0.2214, 0.0841, 0.8919], ["Ga", 0.7642, 0.2087, 0.5037], ["Ga", 0.3493, 0.1539, 0.604], ["O", 0.0304, 0.6763, 0.9606], ["O", 0.2847, 0.8382, 0.5344], ["O", 0.5159, 0.8791, 0.5373], ["O", 0.1227, 0.6256, 0.4197], ["O", 0.5036, 0.2629, 0.7727], ["O", 0.2648, 0.255, 0.4627], ["O", 0.1912, 0.2224, 0.8253], ["O", 0.9397, 0.9608, 0.4499], ["O", 0.4125, 0.4731, 0.4467], ["Ga", 0.5573, 0.6481, 0.5525], ["O", 0.4786, 0.7595, 0.952], ["Ga", 0.941, 0.9526, 0.7054], ["O", 0.1311, 0.1598, 0.7547], ["O", 0.7732, 0.4017, 0.6129], ["O", 0.9527, 0.2505, 0.9585], ["O", 0.7157, 0.6448, 0.6932], ["O", 0.5321, 0.2182, 0.9512], ["Ga", 0.7689, 0.478, 0.5636], ["O", 0.1066, 0.453, 0.8173], ["O", 0.3318, 0.0484, 0.8139], ["O", 0.0506, 0.0239, 0.8283], ["Ga", 0.5555, 0.8009, 0.9047], ["O", 0.1132, 0.1148, 0.4241], ["O", 0.4968, 0.2558, 0.6001], ["O", 0.4721, 0.7139, 0.5949], ["O", 0.9017, 0.923, 0.7593], ["O", 0.636, 0.6208, 0.9874], ["O", 0.9149, 0.5751, 0.7451], ["O", 0.1657, 0.8134, 0.9016], ["O", 0.7517, 0.2382, 0.8939], ["Ga", 0.0408, 0.4738, 0.5078], ["O", 0.0131, 0.3659, 0.6653], ["O", 0.5831, 0.4769, 0.5577], ["Ga", 0.6774, 0.8126, 0.6997], ["Ga", 0.279, 0.9294, 0.9106], ["Ga", 0.5846, 0.2661, 0.9013], ["Ga", 0.9107, 0.5702, 0.9213], ["Ga", 0.3233, 0.1913, 0.8602], ["O", 0.0663, 0.5309, 0.9006], ["O", 0.0125, 0.8124, 0.5141], ["Ga", 0.3528, 0.5247, 0.4956], ["O", 0.9268, 0.1215, 0.7029], ["O", 0.7427, 0.0695, 0.9672], ["O", 0.2139, 0.6031, 0.674], ["O", 0.7799, 0.267, 0.4529], ["O", 0.9985, 0.2736, 0.8746], ["Ga", 0.4469, 0.9335, 0.8274], ["O", 0.7913, 0.8813, 0.5183], ["Ga", 0.2502, 0.2572, 0.5181], ["O", 0.9251, 0.1039, 0.5203], ["O", 0.3997, 0.7831, 0.8013], ["O", 0.4664, 0.9268, 0.4521], ["O", 0.8704, 0.7215, 0.8953], ["Ga", 0.3911, 0.8591, 0.5796], ["Ga", 0.6927, 0.0097, 0.645], ["Ga", 0.1684, 0.7479, 0.5074], ["O", 0.616, 0.6099, 0.426], ["O", 0.3875, 0.3779, 0.9835], ["O", 0.4542, 0.6598, 0.5059], ["O", 0.9997, 0.7041, 0.8147], ["O", 0.8347, 0.8689, 0.8323], ["O", 0.7939, 0.9157, 0.6784], ["O", 0.5671, 0.671, 0.8669], ["Ga", 0.4213, 0.6531, 0.8378], ["O", 0.3369, 0.4935, 0.6057], ["O", 0.5915, 0.9983, 0.8119], ["Ga", 0.854, 0.6663, 0.8427], ["O", 0.5398, 0.4335, 0.896], ["Ga", 0.4425, 0.402, 0.5771], ["O", 0.2925, 0.7914, 0.633], ["Ga", 0.2771, 0.7998, 0.7625], ["Ga", 0.9648, 0.2374, 0.5575], ["Ga", 0.8316, 0.8913, 0.8902], ["O", 0.4008, 0.9925, 0.6165], ["Ga", 0.1204, 0.3975, 0.8705], ["O", 0.6853, 0.3382, 0.8269], ["Ga", 0.7482, 0.6255, 0.7548], ["Ge", 0.1319, 0.3313, 0.6232], ["O", 0.2618, 0.7779, 0.4586], ["O", 0.201, 0.6486, 0.7591], ["Ga", 0.8459, 0.326, 0.849], ["O", 0.2413, 0.219, 0.6405], ["O", 0.8098, 0.7092, 0.4604], ["O", 0.9264, 0.289, 0.7933], ["O", 0.6779, 0.908, 0.9064]]}, "structure_after_r2scan": {"lattice_angstrom": [[10.88, 0.0, 0.0], [0.0, 10.88, 0.0], [0.0, 0.0, 32.918]], "sites_fractional": [["Si", 0.0044, 0.0251, 0.411], ["Si", 0.222, 0.22, 0.4192], ["Si", 0.0243, 0.5173, 0.4135], ["Si", 0.2211, 0.7394, 0.4127], ["Si", 0.5188, 0.0065, 0.4146], ["Si", 0.7164, 0.2241, 0.4128], ["Si", 0.5005, 0.5262, 0.413], ["Si", 0.7336, 0.7041, 0.4193], ["Si", 0.1306, 0.3704, 0.3736], ["Si", 0.3706, 0.1191, 0.3751], ["Si", 0.1138, 0.8785, 0.3717], ["Si", 0.3708, 0.638, 0.3707], ["Si", 0.6108, 0.3745, 0.3742], ["Si", 0.8662, 0.1312, 0.37], ["Si", 0.635, 0.8654, 0.3753], ["Si", 0.8719, 0.6138, 0.3721], ["Si", 0.0002, 0.2529, 0.3312], ["Si", 0.248, 0.9982, 0.3317], ["Si", 0.9937, 0.7466, 0.3314], ["Si", 0.2513, 0.4998, 0.3317], ["Si", 0.4927, 0.2465, 0.3322], ["Si", 0.7492, 0.9951, 0.3313], ["Si", 0.5036, 0.7549, 0.3311], ["Si", 0.744, 0.4923, 0.3317], ["Si", 0.125, 0.125, 0.2892], ["Si", 0.375, 0.375, 0.2892], ["Si", 0.125, 0.625, 0.2892], ["Si", 0.375, 0.875, 0.2892], ["Si", 0.625, 0.125, 0.2892], ["Si", 0.875, 0.375, 0.2892], ["Si", 0.625, 0.625, 0.2892], ["Si", 0.875, 0.875, 0.2892], ["Si", 0.0, 0.0, 0.2479], ["Si", 0.25, 0.25, 0.2479], ["Si", 0.0, 0.5, 0.2479], ["Si", 0.25, 0.75, 0.2479], ["Si", 0.5, 0.0, 0.2479], ["Si", 0.75, 0.25, 0.2479], ["Si", 0.5, 0.5, 0.2479], ["Si", 0.75, 0.75, 0.2479], ["Si", 0.125, 0.375, 0.2066], ["Si", 0.375, 0.125, 0.2066], ["Si", 0.125, 0.875, 0.2066], ["Si", 0.375, 0.625, 0.2066], ["Si", 0.625, 0.375, 0.2066], ["Si", 0.875, 0.125, 0.2066], ["Si", 0.625, 0.875, 0.2066], ["Si", 0.875, 0.625, 0.2066], ["Si", 0.0, 0.25, 0.1653], ["Si", 0.25, 0.0, 0.1653], ["Si", 0.0, 0.75, 0.1653], ["Si", 0.25, 0.5, 0.1653], ["Si", 0.5, 0.25, 0.1653], ["Si", 0.75, 0.0, 0.1653], ["Si", 0.5, 0.75, 0.1653], ["Si", 0.75, 0.5, 0.1653], ["Si", 0.125, 0.125, 0.1239], ["Si", 0.375, 0.375, 0.1239], ["Si", 0.125, 0.625, 0.1239], ["Si", 0.375, 0.875, 0.1239], ["Si", 0.625, 0.125, 0.1239], ["Si", 0.875, 0.375, 0.1239], ["Si", 0.625, 0.625, 0.1239], ["Si", 0.875, 0.875, 0.1239], ["Si", 0.0091, 0.991, 0.0849], ["Si", 0.2491, 0.2547, 0.0815], ["Si", 0.0026, 0.4992, 0.0814], ["Si", 0.2519, 0.7482, 0.0817], ["Si", 0.5009, 0.0012, 0.0812], ["Si", 0.7523, 0.248, 0.0818], ["Si", 0.5059, 0.4953, 0.0817], ["Si", 0.7463, 0.7537, 0.0837], ["Si", 0.1257, 0.3788, 0.0364], ["Si", 0.3793, 0.1327, 0.0408], ["Si", 0.1285, 0.8722, 0.0394], ["Si", 0.3827, 0.6264, 0.0413], ["Si", 0.6333, 0.3729, 0.0374], ["Si", 0.8873, 0.1179, 0.0465], ["Si", 0.6262, 0.8765, 0.0392], ["Si", 0.8754, 0.6315, 0.0444], ["Si", 0.0205, 0.2185, 0.0013], ["Si", 0.2367, 0.0235, 0.0022], ["Si", 0.9773, 0.766, 0.0], ["Si", 0.2818, 0.4877, 0.9985], ["Si", 0.4833, 0.2721, 0.9962], ["Si", 0.7832, 0.9815, 0.0041], ["Si", 0.5256, 0.7268, 0.9983], ["Si", 0.7426, 0.528, 0.0008], ["O", 0.4683, 0.5182, 0.8167], ["Ga", 0.167, 0.788, 0.678], ["O", 0.3433, 0.4044, 0.5289], ["O", 0.6824, 0.9614, 0.5973], ["O", 0.2635, 0.3546, 0.8896], ["O", 0.8202, 0.3411, 0.5384], ["O", 0.7126, 0.1919, 0.6495], ["Ge", 0.4754, 0.4344, 0.7703], ["O", 0.6736, 0.8133, 0.7568], ["O", 0.9134, 0.0408, 0.9051], ["Ga", 0.4057, 0.8434, 0.4941], ["Ga", 0.8769, 0.2527, 0.6616], ["Ga", 0.3637, 0.4817, 0.9076], ["O", 0.0786, 0.3333, 0.5277], ["Ga", 0.0422, 0.1217, 0.8786], ["O", 0.3603, 0.4606, 0.7356], ["Ga", 0.0829, 0.32, 0.7852], ["Ga", 0.9369, 0.4574, 0.7126], ["Ga", 0.3521, 0.643, 0.6354], ["O", 0.142, 0.9193, 0.7786], ["O", 0.636, 0.1282, 0.5195], ["O", 0.813, 0.4944, 0.9592], ["O", 0.8086, 0.3484, 0.7131], ["Ga", 0.1611, 0.6641, 0.9198], ["Ga", 0.3905, 0.9102, 0.6656], ["O", 0.2968, 0.6116, 0.878], ["O", 0.9128, 0.575, 0.5352], ["Ge", 0.9188, 0.9656, 0.5035], ["O", 0.6183, 0.1152, 0.4248], ["O", 0.723, 0.1316, 0.778], ["O", 0.8774, 0.8735, 0.9859], ["O", 0.2645, 0.5499, 0.9523], ["O", 0.5483, 0.4248, 0.6668], ["Ga", 0.8375, 0.2222, 0.7507], ["O", 0.9701, 0.2177, 0.612], ["O", 0.4084, 0.8981, 0.8825], ["Ga", 0.981, 0.8894, 0.8046], ["O", 0.2951, 0.8666, 0.7109], ["Ge", 0.5696, 0.5596, 0.6914], ["O", 0.1764, 0.5932, 0.5074], ["Ga", 0.7256, 0.9552, 0.7889], ["Ga", 0.6488, 0.9848, 0.5454], ["O", 0.7178, 0.6192, 0.8118], ["Ge", 0.1648, 0.0815, 0.7965], ["O", 0.1296, 0.1217, 0.9883], ["O", 0.9837, 0.4648, 0.4565], ["Ga", 0.6263, 0.3279, 0.6297], ["O", 0.4571, 0.6674, 0.68], ["O", 0.0879, 0.4475, 0.7418], ["O", 0.5505, 0.9366, 0.6779], ["Ga", 0.0424, 0.5921, 0.7832], ["O", 0.5953, 0.5231, 0.7449], ["O", 0.7135, 0.6669, 0.5514], ["Ga", 0.2242, 0.5383, 0.7221], ["Ga", 0.827, 0.1639, 0.9353], ["O", 0.2748, 0.1535, 0.5541], ["Ga", 0.6247, 0.5151, 0.8515], ["Ga", 0.8338, 0.7197, 0.5161], ["O", 0.4801, 0.202, 0.8615], ["Ga", 0.5878, 0.1969, 0.8109], ["O", 0.0277, 0.863, 0.6839], ["O", 0.8148, 0.508, 0.8715], ["O", 0.3081, 0.968, 0.9641], ["O", 0.2068, 0.0946, 0.8937], ["Ga", 0.7599, 0.2206, 0.5047], ["Ga", 0.3353, 0.172, 0.6054], ["O", 0.0206, 0.681, 0.9616], ["O", 0.2748, 0.8556, 0.5348], ["O", 0.5068, 0.8934, 0.538], ["O", 0.1219, 0.6298, 0.421], ["O", 0.4882, 0.2784, 0.7749], ["O", 0.2625, 0.2624, 0.4634], ["O", 0.1759, 0.2362, 0.8272], ["O", 0.9318, 0.9745, 0.4508], ["O", 0.4101, 0.4827, 0.4487], ["Ga", 0.5456, 0.6648, 0.5528], ["O", 0.4704, 0.7609, 0.9545], ["Ga", 0.9272, 0.9707, 0.7073], ["O", 0.1183, 0.1745, 0.7562], ["O", 0.7564, 0.4227, 0.6137], ["O", 0.9454, 0.2537, 0.9609], ["O", 0.7007, 0.6611, 0.6954], ["O", 0.5249, 0.2223, 0.9525], ["Ga", 0.7555, 0.4927, 0.5634], ["O", 0.0928, 0.4668, 0.8183], ["O", 0.3171, 0.0616, 0.8163], ["O", 0.0368, 0.037, 0.8299], ["Ga", 0.5415, 0.8106, 0.9072], ["O", 0.1128, 0.1181, 0.4256], ["O", 0.4832, 0.2724, 0.6015], ["O", 0.4571, 0.7293, 0.595], ["O", 0.8867, 0.9411, 0.7611], ["O", 0.6331, 0.6251, 0.9896], ["O", 0.8977, 0.59, 0.7469], ["O", 0.1539, 0.821, 0.9042], ["O", 0.7406, 0.248, 0.8964], ["Ga", 0.0327, 0.4887, 0.5088], ["O", 0.9965, 0.3828, 0.6663], ["O", 0.5695, 0.4935, 0.5584], ["Ga", 0.6641, 0.8296, 0.7011], ["Ga", 0.2647, 0.9396, 0.9121], ["Ga", 0.5732, 0.276, 0.9028], ["Ga", 0.9013, 0.582, 0.9229], ["Ga", 0.3089, 0.2027, 0.8618], ["O", 0.0548, 0.5402, 0.9013], ["O", 0.0041, 0.8276, 0.5153], ["Ga", 0.3434, 0.5392, 0.4958], ["O", 0.9107, 0.1392, 0.7051], ["O", 0.735, 0.0744, 0.9699], ["O", 0.2001, 0.6206, 0.6749], ["O", 0.7773, 0.2754, 0.4536], ["O", 0.9847, 0.2858, 0.8762], ["Ga", 0.4321, 0.9455, 0.8295], ["O", 0.7823, 0.8954, 0.5192], ["Ga", 0.2409, 0.2708, 0.5184], ["O", 0.9154, 0.1175, 0.522], ["O", 0.3828, 0.7957, 0.8035], ["O", 0.4631, 0.9373, 0.453], ["O", 0.8581, 0.7329, 0.8968], ["Ga", 0.3815, 0.878, 0.5797], ["Ga", 0.6803, 0.0253, 0.6459], ["Ga", 0.1596, 0.7632, 0.508], ["O", 0.6141, 0.6158, 0.4277], ["O", 0.3811, 0.3809, 0.9854], ["O", 0.4432, 0.6748, 0.5063], ["O", 0.9844, 0.7178, 0.8159], ["O", 0.8198, 0.884, 0.8338], ["O", 0.7812, 0.9322, 0.6798], ["O", 0.5524, 0.681, 0.8691], ["Ga", 0.4065, 0.6657, 0.84], ["O", 0.3255, 0.5047, 0.6085], ["O", 0.5765, 0.0111, 0.8143], ["Ga", 0.8401, 0.6774, 0.8443], ["O", 0.5276, 0.4431, 0.8982], ["Ga", 0.4296, 0.418, 0.5777], ["O", 0.2798, 0.8082, 0.6343], ["Ga", 0.2632, 0.8139, 0.7635], ["Ga", 0.9565, 0.2539, 0.5588], ["Ga", 0.8179, 0.9024, 0.8918], ["O", 0.3878, 0.0098, 0.6175], ["Ga", 0.1083, 0.4077, 0.8711], ["O", 0.6706, 0.3505, 0.8298], ["Ga", 0.7316, 0.6419, 0.7567], ["Ge", 0.1146, 0.3486, 0.6229], ["O", 0.2537, 0.7907, 0.459], ["O", 0.1844, 0.6643, 0.7597], ["Ga", 0.8315, 0.3384, 0.8515], ["O", 0.226, 0.2384, 0.6408], ["O", 0.8069, 0.7226, 0.4607], ["O", 0.9116, 0.3026, 0.7951], ["O", 0.6648, 0.9164, 0.9089]]}, "definitions": "The barrier for holes is the channel's valence edge less the insulator's, and that for electrons is the insulator's conduction edge less the channel's. By our own rule, the glass's valence edge passes over one filled level for every 20 anions, which in oxides usually puts it 0.2 to 0.7 eV under the highest, and with nitrogen can put it further. Its conduction edge passes over up to as many empty levels that are spread over fewer than ten atoms.", "notes_on_the_results": {"why_null": "Most of this design's stacks have no gap, so charge can cross their interfaces and pin the line-up. The mean barriers are left null, as are those of each stack with no gap."}, "run_times": ["r²SCAN and HSE06 on the channel's crystal in our DFT code (8 atoms): 26 s on 16 vCPUs (Intel Xeon).", "melt, quench and vibrations of the glass with PET-MAD, 6 runs (125 atoms): 2,273 to 2,785 s each on 4 vCPUs (AMD EPYC).", "r²SCAN relaxation of the glass in our DFT code, 6 runs (125 atoms): 166 to 715 s each on 16 vCPUs (AMD EPYC, Intel Xeon).", "levels of the glass in our DFT code, once with HSE06 and twice with dielectric-dependent PBE0, 6 runs (125 atoms): 466 to 1,133 s each on 16 vCPUs (AMD EPYC, Intel Xeon).", "melt and quench of the insulator on the channel with PET-MAD, 10 runs (239 atoms): 616 to 1,531 s each on 16 vCPUs (AMD EPYC, Intel Xeon).", "r²SCAN relaxation of the stack in our DFT code, 10 runs (239 atoms): 139 to 289 s each on 16 vCPUs (AMD EPYC, Intel Xeon)."]}